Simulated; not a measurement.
{"formula": "Zr6IrSn2", "space_group": "P-62m", "property": "Mössbauer parameters", "of": {"nucleus": "119Sn"}, "method": {"name": "r²SCAN", "program": "dft", "known_error": "In our tests its isomer shifts missed 27 measured ones by 0.12 mm/s on average, and its splittings were typically a quarter off, and too large for tin(II)."}, "notes": ["The parameters are for atoms at rest. Velocities are for the γ ray of 23.87 keV. The splitting has the sign of eQVzz, for the excited level's tabulated quadrupole moment Q of −132 mb (Stone, IAEA, INDC(NDS)-0833, 2021).", "The isomer shift is against CaSnO₃ or SnO₂, from the density at the nucleus by a straight line that is fitted to the measured shifts of 27 sites. How well it ranks similar crystals hasn't been tested.", "Spin–orbit coupling is left out, which can move the gradients at and beside Ir and Sn. In our tests it moved some heavy elements' by next to nothing, and Bi's in Bi₂Se₃ by over half."], "structure": {"cell": {"a": 8.024, "c": 3.556}, "sites": [["Zr", "3f", 0.3989, 0, 0], ["Zr", "3g", 0.7496, 0, 0.5], ["Ir", "1a", 0, 0, 0], ["Sn", "2d", "1/3", "2/3", 0.5]], "relaxed_in": "r²SCAN", "starting_structure": "a calculated one from the Alexandria database"}, "values": {"sites": {"Sn": {"isomer_shift_mm_per_s": 1.71, "quadrupole_splitting_mm_per_s": -1.22, "Vzz_1e21_V_per_m2": 14.7, "asymmetry": 0, "Vzz_axis": "along c"}}}, "ground_state": {"method": "r²SCAN", "program": "dft", "energy_above_hull_meV_per_atom": 4, "magnetic_order": "none"}, "notes_on_the_results": {"notes": ["By Löwdin's projections, Sn's valence shell holds 1.34 s and 3.18 p electrons, of which the p orbital along the axis of Vzz holds 0.94 electrons, and the two across it 1.12 each on average. These counts move charge from anions to cations, so they compare only between sites with like neighbours, and to about 0.03 electron. In our tests an imbalance of under 0.2 electron followed the gradient poorly. In a few test crystals an s electron was worth about +3.6 mm/s of shift, and a p electron −0.4."]}, "run_times": {"this_property": ["r²SCAN single point with electric field gradients (9 atoms, 2,300 k-points): 17 s on 16 vCPUs (AMD EPYC).", "r²SCAN single point with electric field gradients (9 atoms, 1,152 k-points): 46 s on 4 vCPUs (AMD EPYC).", "r²SCAN single point (9 atoms, 504 k-points): 29 s on 4 vCPUs (AMD EPYC).", "Together these used 9.5 vCPU-minutes."]}}